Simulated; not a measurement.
{"material": "I4/mcm CoSn₂(100) on Fm-3m CoSi₂(111)", "family": "joints between two conductors", "design": {"substrate": "CoSi2", "film": "CoSn2", "fit": 1}, "method": "One abrupt interface between two stoichiometric slabs in vacuum, at 0 K, with the film strained to the substrate. Indices are on the axes of each space group's standard setting. Each crystal was relaxed beforehand in r²SCAN+rVV10 in VASP. The learned potential PET-MAD ranked its faces and endings, and with D3 chose the arrangement, and but for magnetic metals and some other magnets set the film's thinning and inner displacements and each slab's far face, which DFT holds as they are. r²SCAN+rVV10 in our DFT code (PAW, 480 eV, dipole correction) relaxed up to 6 Å on each side of the interface, and the same atoms of each slab alone, for up to three pairs of endings. The values are those of the pair with the highest work of separation less the cost of its two cuts, which is the potential's less what the bare slabs gain in DFT.", "check_against_measurements": {"summary": "The works were compared with published values for 30 pairs. The 6 pairs of solid elements, whose values rest on estimated surface energies, were 0.27 J/m² off (root mean square), but the 24 of a metal on a carbide, nitride or boride, mostly measured as liquid drops and then raised by 28% (the median by which the solid metals' calculated surface energies exceed their liquids' measured surface tensions), were 1.3 J/m² too high on average, and their differences hardly beat predicting none (1.15 against 1.26 J/m²). The work functions of 41 faces, nearly all of elements, were 0.31 eV off, and 0.11 eV too low on average. Works between other compounds, and the distance, are unchecked. About a fifth of the library was added after this comparison: most of its magnets, ordered alloys and semimetals, every crystal of over 24 atoms, and those with Pr, Nd or a noble gas.", "properties": {"work of separation": {"bar": "missed, with an error in a change of 1.18 J/m², against a bar of 0.45 and 1.44 for predicting no change", "least_change_taken_as_resolved": "1.45 J/m²"}, "contact potential": {"bar": "missed, with an error in a change of 0.41 eV, against a bar of 0.30 and 0.82 for predicting no change", "least_change_taken_as_resolved": "0.45 eV"}}}, "warnings": ["Nothing tests how far the two crystals would react in time, or whether this interface could be grown. Other faces, endings or oxygen contents can give very different values."], "substrate": {"formula": "CoSi2", "space_group": "Fm-3m", "lattice_lengths_A": [5.308, 5.308, 5.308], "face": "(111)", "cells_in_the_ending": 1, "outer_planes_before_relaxing": "Si, Co at 0.8 Å, Si at 1.5 Å", "on_the_relaxed_bare_face": "each element's outermost atom lies at a depth of 0.0 Å for Si and 0.7 Å for Co", "bare_work_function_eV": 5.22}, "film": {"formula": "CoSn2", "space_group": "I4/mcm", "lattice_lengths_A": [6.29, 6.29, 5.416], "face": "(100)", "cells_in_the_ending": 1, "outer_planes_before_relaxing": "Sn₂, Co₂ at 1.0 Å, Sn₂ at 2.1 Å", "on_the_relaxed_bare_face": "each element's outermost atom lies at a depth of 0.0 Å for Sn and 1.3 Å for Co", "note": "The lattice lengths are the unstrained crystal's, and the bare levels the strained film's.", "bare_work_function_eV": 4.38}, "fit": "2 cells of CoSn₂(100) on 6 of CoSi₂(111), with [010] along [1-21], in 73.2 Å² and 120 atoms; the film is strained by +4.0% and +3.4% in the plane and −1.7% along its normal", "values": {"work_of_separation_J_per_m2": 1.84, "shortest_distance_across_A": 2.38, "contact_potential_eV": -0.85}, "standard_errors": {}, "definitions": {"work_of_separation_J_per_m2": "The energy to part the interface into two relaxed slabs, with the film still strained.", "shortest_distance_across_A": "The shortest distance between an atom of the substrate and one of the film.", "contact_potential_eV": "The film's work function less the substrate's, on the bare faces that join."}, "search": ["the learned potential PET-MAD, with D3's dispersion, relaxed 32 placings, and has a work of separation of 1.72 J/m² for this one", "CoSi₂ ends, before relaxing and in one cell of its face, in Si, Co at 0.8 Å, Si at 1.5 Å", "CoSn₂ ends, before relaxing and in one cell of its face, in Sn₂, Co₂ at 1.0 Å, Sn₂ at 2.1 Å"], "other_endings": [], "bonding": "shortest distance across 2.38 Å (Co–Si, the film's atom first); contacts within 1.17 times their covalent radii and 0.7 Å of both atoms' shortest: Co–Si 5.5 per nm² at 2.38–2.55 Å, Sn–Co 6.8 per nm² at 2.55–2.81 Å, Sn–Si 10.9 per nm² at 2.58–2.83 Å", "structure": {"cell_A": [[0.0, 6.501, 0.0], [-11.26, 0.0, 0.0], [0.0, 0.0, 38.4]], "symbols": "Si Co Si Si Co Si Si Co Si Si Co Si Si Co Si Si Co Si Si Co Si Si Co Si Si Co Si Si Co Si Si Co Si Si Co Si Si Co Si Si Co Si Si Co Si Si Co Si Si Co Si Si Co Si Si Co Si Si Co Si Si Co Si Si Co Si Si Co Si Si Co Si Sn Sn Co Co Sn Sn Sn Sn Co Co Sn Sn Sn Sn Co Co Sn Sn Sn Sn Co Co Sn Sn Sn Sn Co Co Sn Sn Sn Sn Co Co Sn Sn Sn Sn Co Co Sn Sn Sn Sn Co Co Sn Sn", "substrate_atoms": 72, "positions_from_the_learned_potential_A": [[-7.51, 2.17, 7.59], [-7.51, 6.5, 8.21], [-5.63, 1.08, 8.98], [-7.51, 0.0, 10.51], [-5.64, 1.08, 11.28], [-7.51, 2.17, 12.05], [-5.63, 1.09, 13.54], [-7.51, 2.14, 14.33], [-7.5, 0.02, 15.15], [-7.48, 2.11, 16.61], [-7.37, 0.07, 17.64], [-5.63, 1.55, 18.54], [-9.39, 5.42, 7.59], [-9.39, 3.25, 8.21], [-7.51, 4.33, 8.98], [-9.39, 3.25, 10.51], [-7.51, 4.33, 11.28], [-9.39, 5.42, 12.05], [-7.51, 4.33, 13.57], [-9.35, 5.43, 14.38], [-9.38, 3.23, 15.08], [-9.35, 5.45, 16.65], [-9.37, 3.21, 17.36], [-7.49, 4.34, 17.78], [-3.76, 2.17, 7.59], [-3.76, 6.5, 8.21], [-1.88, 1.08, 8.98], [-3.76, 0.0, 10.51], [-1.88, 1.08, 11.28], [-3.76, 2.17, 12.05], [-1.87, 1.08, 13.56], [-3.75, 2.14, 14.33], [-3.77, 0.02, 15.14], [-3.77, 2.11, 16.62], [-3.89, 0.07, 17.64], [-1.86, 1.02, 18.27], [-5.64, 5.42, 7.59], [-5.63, 3.25, 8.21], [-3.76, 4.33, 8.98], [-5.63, 3.25, 10.51], [-3.76, 4.33, 11.28], [-5.63, 5.42, 12.05], [-3.75, 4.32, 13.57], [-5.63, 5.44, 14.32], [-5.63, 3.24, 14.98], [-5.63, 5.52, 16.52], [-5.63, 3.34, 17.19], [-3.77, 4.34, 17.78], [-0.01, 2.17, 7.59], [-0.0, 6.5, 8.21], [-9.39, 1.08, 8.98], [-0.0, 0.0, 10.51], [-9.39, 1.08, 11.28], [-0.0, 2.17, 12.05], [-9.39, 1.08, 13.56], [-0.0, 2.17, 14.33], [-0.0, 0.0, 15.06], [-11.26, 2.08, 16.63], [-0.0, 6.45, 17.35], [-9.39, 1.02, 18.27], [-1.88, 5.42, 7.59], [-1.88, 3.25, 8.21], [-0.0, 4.33, 8.98], [-1.88, 3.25, 10.51], [-0.01, 4.33, 11.28], [-1.88, 5.42, 12.05], [-0.0, 4.35, 13.59], [-1.91, 5.43, 14.38], [-1.89, 3.23, 15.09], [-1.91, 5.46, 16.65], [-1.89, 3.21, 17.36], [-11.26, 4.23, 17.83], [-2.81, 6.03, 30.8], [-11.26, 2.68, 30.81], [-1.41, 4.36, 29.5], [-4.22, 4.36, 29.5], [-2.81, 2.18, 29.03], [-11.26, 0.04, 29.03], [-11.26, 3.18, 27.68], [-2.81, 5.54, 27.68], [-4.22, 1.11, 26.75], [-1.4, 1.11, 26.75], [-5.62, 5.46, 25.71], [-2.81, 3.27, 25.71], [-2.81, 0.02, 24.71], [-11.25, 2.21, 24.71], [-1.4, 4.39, 23.65], [-4.23, 4.34, 23.57], [-2.88, 2.2, 22.73], [-11.26, 0.03, 22.76], [-0.0, 3.22, 21.58], [-2.81, 5.5, 21.55], [-4.27, 1.08, 20.46], [-1.51, 1.13, 20.76], [-5.64, 5.49, 19.56], [-2.64, 3.15, 19.82], [-8.44, 6.03, 30.8], [-5.63, 2.68, 30.81], [-7.04, 4.36, 29.5], [-9.85, 4.36, 29.5], [-8.44, 2.18, 29.03], [-5.63, 0.04, 29.03], [-5.63, 3.18, 27.68], [-8.44, 5.54, 27.68], [-9.85, 1.11, 26.75], [-7.03, 1.11, 26.75], [-11.25, 5.46, 25.71], [-8.44, 3.27, 25.71], [-8.44, 0.02, 24.71], [-5.62, 2.21, 24.71], [-7.03, 4.35, 23.57], [-9.86, 4.38, 23.65], [-8.37, 2.21, 22.73], [-5.63, 0.01, 22.6], [-5.63, 3.18, 21.45], [-8.45, 5.51, 21.56], [-9.75, 1.12, 20.76], [-7.0, 1.09, 20.46], [-11.26, 5.88, 19.83], [-8.63, 3.16, 19.82]], "relaxed_positions_A": [[-7.51, 2.17, 7.59], [-7.51, 6.5, 8.21], [-5.63, 1.08, 8.98], [-7.51, 0.0, 10.51], [-5.64, 1.08, 11.28], [-7.51, 2.17, 12.05], [-5.63, 1.1, 13.56], [-7.51, 2.16, 14.34], [-7.5, 0.02, 15.14], [-7.5, 2.13, 16.62], [-7.32, 0.08, 17.65], [-5.63, 1.57, 18.62], [-9.39, 5.42, 7.59], [-9.39, 3.25, 8.21], [-7.51, 4.33, 8.98], [-9.39, 3.25, 10.51], [-7.51, 4.33, 11.28], [-9.39, 5.42, 12.05], [-7.51, 4.34, 13.57], [-9.36, 5.44, 14.38], [-9.39, 3.24, 15.09], [-9.34, 5.47, 16.66], [-9.37, 3.22, 17.39], [-7.48, 4.35, 17.82], [-3.76, 2.17, 7.59], [-3.76, 6.5, 8.21], [-1.88, 1.08, 8.98], [-3.76, 0.0, 10.51], [-1.88, 1.08, 11.28], [-3.76, 2.17, 12.05], [-1.88, 1.08, 13.57], [-3.75, 2.16, 14.34], [-3.76, 0.02, 15.14], [-3.77, 2.13, 16.62], [-3.95, 0.08, 17.65], [-1.89, 1.03, 18.29], [-5.64, 5.42, 7.59], [-5.63, 3.25, 8.21], [-3.76, 4.33, 8.98], [-5.63, 3.25, 10.51], [-3.76, 4.33, 11.28], [-5.63, 5.42, 12.05], [-3.75, 4.34, 13.57], [-5.63, 5.45, 14.32], [-5.63, 3.25, 15.0], [-5.63, 5.48, 16.51], [-5.63, 3.31, 17.24], [-3.79, 4.35, 17.82], [-0.01, 2.17, 7.59], [-0.0, 6.5, 8.21], [-9.39, 1.08, 8.98], [-0.0, 0.0, 10.51], [-9.39, 1.08, 11.28], [-0.0, 2.17, 12.05], [-9.39, 1.08, 13.57], [-0.0, 2.17, 14.34], [-0.0, -0.0, 15.08], [-11.26, 2.1, 16.64], [-0.0, 6.47, 17.38], [-9.37, 1.03, 18.29], [-1.88, 5.42, 7.59], [-1.88, 3.25, 8.21], [-0.0, 4.33, 8.98], [-1.88, 3.25, 10.51], [-0.01, 4.33, 11.28], [-1.88, 5.42, 12.05], [-0.0, 4.35, 13.6], [-1.91, 5.44, 14.38], [-1.87, 3.24, 15.09], [-1.93, 5.47, 16.66], [-1.89, 3.22, 17.39], [-11.26, 4.24, 17.87], [-2.82, 6.03, 30.86], [-11.26, 2.69, 30.87], [-1.41, 4.36, 29.55], [-4.23, 4.36, 29.56], [-2.82, 2.18, 29.09], [-11.27, 0.04, 29.09], [-11.26, 3.18, 27.74], [-2.82, 5.54, 27.74], [-4.22, 1.12, 26.81], [-1.41, 1.11, 26.81], [-5.63, 5.46, 25.77], [-2.82, 3.27, 25.77], [-2.82, 0.02, 24.77], [-11.26, 2.21, 24.77], [-1.38, 4.37, 23.7], [-4.21, 4.37, 23.65], [-2.88, 2.23, 22.78], [-11.26, 0.0, 22.79], [-0.0, 3.21, 21.63], [-2.83, 5.51, 21.61], [-4.26, 1.12, 20.52], [-1.52, 1.13, 20.81], [-5.63, 5.51, 19.62], [-2.65, 3.16, 19.86], [-8.45, 6.03, 30.86], [-5.63, 2.69, 30.87], [-7.04, 4.36, 29.55], [-9.86, 4.36, 29.56], [-8.45, 2.18, 29.09], [-5.64, 0.04, 29.09], [-5.63, 3.18, 27.74], [-8.45, 5.54, 27.74], [-9.85, 1.12, 26.81], [-7.04, 1.11, 26.81], [-11.26, 5.46, 25.77], [-8.45, 3.27, 25.77], [-8.45, 0.02, 24.77], [-5.63, 2.21, 24.77], [-7.05, 4.37, 23.65], [-9.88, 4.37, 23.7], [-8.38, 2.22, 22.78], [-5.63, 0.02, 22.66], [-5.63, 3.21, 21.54], [-8.44, 5.51, 21.61], [-9.75, 1.13, 20.81], [-7.0, 1.12, 20.51], [-11.26, 5.89, 19.86], [-8.61, 3.16, 19.86]], "largest_force_eV_per_A": 0.053}, "run_times": ["structure search with the learned potential PET-MAD and D3 (120 atoms): 179 s on 16 vCPUs (AMD EPYC).", "r²SCAN+rVV10 relaxation of a slab in our DFT code, 3 runs (48 to 120 atoms): 159 to 825 s each on 16 vCPUs (Intel Xeon).", "r²SCAN+rVV10 single point of a slab in our DFT code, 3 runs (48 to 120 atoms): 85 to 252 s each on 16 vCPUs (Intel Xeon)."]}